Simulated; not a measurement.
{"formula": "Nd3Co13B2", "space_group": "P6/mmm", "property": "plasma frequency and Fermi velocity", "method": {"name": "r²SCAN", "program": "Our DFT code and BoltzTraP2 26.3.1", "known_error": "In our tests on 28 metals, its plasma frequencies missed the measured ones by 13% in the median and were mostly too high, most of all in the magnets Fe and FeSn, at 1.7 and 2.6 times the measured."}, "notes": ["BoltzTraP2 interpolated the bands from 490 irreducible k-points. The sums over the Fermi surface are at 300 K, without spin–orbit coupling. The plasma frequency is Drude's, unscreened. All electrons are taken to have one mean free path λ, which isn't calculated. Correlations that make electrons heavier are left out.", "These are the figures of the magnetic order that is given, and can change much with that order.", "The remaining notes are on the crystal's structure and ground state.", "Nd is calculated as trivalent, with its 4f electrons held in the core, so their moment and levels are left out. Its PAW file is pslibrary's, regenerated with an added f projector that was set by agreement with VASP.", "r²SCAN puts the magnetic metals Cr, Fe and Co too low in energy beside many of their compounds, so one that has been made can seem unstable, most of all where that element is among its competing phases.", "r²SCAN can give a metal moments that are too large, or that the real one lacks, and can choose the wrong order."], "caution": "The crystal's structure or ground state is in some doubt; see the notes after the results.", "values": {"plasma_frequency_eV": 2.98, "rms_fermi_velocity_1e5_m_per_s": 2.34, "resistivity_times_mean_free_path_1e-16_ohm_m2": 16.9, "lowest_plasma_frequency_eV": 2.89, "highest_plasma_frequency_eV": 3.15, "resistivity_times_mean_free_path_along_best_axis_1e-16_ohm_m2": 15.2, "resistivity_times_mean_free_path_along_worst_axis_1e-16_ohm_m2": 21.8, "spin_polarisation_of_current_percent": 48}, "structure": {"cell": {"a": 5.101, "c": 10.603}, "sites": [["Nd", "1a", 0, 0, 0], ["Nd", "2e", 0, 0, 0.3215], ["Co", "3g", 0.5, 0, 0.5], ["Co", "4h", "1/3", "2/3", 0.3219], ["Co", "6i", 0.5, 0, 0.1364], ["B", "2c", "1/3", "2/3", 0]], "relaxed_in": "r²SCAN", "starting_structure": "a measured one from the Crystallography Open Database"}, "ground_state": {"method": "r²SCAN", "program": "our DFT code", "energy_above_hull_meV_per_atom": 66, "magnetic_order_without_4f_moments": "ferromagnetic", "kind_of_order_is_decided_in_this_method": false}, "notes_on_the_results": {"notes": ["The plasma frequency is 2.89 eV in the ab plane and 3.15 along c, with a root mean square of 2.98.", "The resistivity times λ is 15.2 × 10⁻¹⁶ Ω m² in the ab plane and 21.8 along c, with a harmonic mean of 16.9.", "The mean plasma frequency is 2.56 eV for the majority spin and 1.52 eV for the minority spin, which add in squares. In these sums the two spins have 0.18 and 0.64 states per eV and atom, with root-mean-square velocities of 4.29 and 1.35 × 10⁵ m/s. With one relaxation time, the current's spin polarisation is 48%, in favour of the majority spin.", "The remaining notes are on the crystal's structure and ground state.", "The magnetic order is undecided, since the lowest states are too close to rank with confidence."]}, "run_times": {"this_property": ["Our DFT code, r²SCAN single point with band energies, 11 runs (18 atoms, 600 k-points, spin-polarised): from 33 s (bands at 185 k-points) to 71 s (bands at 245 k-points) on 16 vCPUs (AMD EPYC), summing to 10 min.", "BoltzTraP2, band interpolation and Boltzmann transport, 4 runs (18 atoms): from 7 s (29 bands, 36 irreducible k-points) to 15 s (31 bands, 490 irreducible k-points) on 4 vCPUs (AMD EPYC), summing to 40 s.", "Together these used 2.8 vCPU-hours."]}}